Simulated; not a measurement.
{"formula": "Sr3SnTe4", "space_group": "P4/mmm", "property": "Bader charges", "method": {"name": "r²SCAN+rVV10, with Bader's analysis of the density", "program": "our DFT code", "known_error": "In our tests on over 100 crystals, our DFT code's and VASP's mean charges of an element differed by 0.01 e in the median, and by about 0.3 e at most, in perchlorates, where our DFT code's match a calculation with all the electrons."}, "notes": ["Sites are numbered by element in the order of the structure's list, and are given only where an element's atoms differ by 0.05 e or more.", "A Bader charge is not an oxidation state: in a salt it's usually smaller, and in an alloy it also counts how the atoms share the space.", "Our own script averages the atoms' charges, and gives any maximum of the density on a bond between two like atoms of a non-metal or metalloid to those atoms.", "The values leave out spin–orbit coupling.", "The remaining notes are on the crystal's structure and ground state.", "Without spin–orbit coupling, a narrow gap in r²SCAN+rVV10 of a compound of Sb, Te, Hg or Tl can be too wide as well as too narrow.", "With spin–orbit coupling a gap in r²SCAN+rVV10 is usually too narrow, so it needn't be nearer the real one than the gap without."], "values": {"mean_charges_e": {"Sr": 1.47, "Sn": 0.74, "Te": -1.29}, "charges_of_unlike_sites_e": {"Te1": -1.48, "Te2": -0.97, "Te3": -1.36}, "mean_basin_volumes_Å3": {"Sr": 20.3, "Sn": 27.9, "Te": 49.5}}, "structure": {"cell": {"a": 4.657, "c": 13.226}, "sites": [["Sr", "1a", 0, 0, 0], ["Sr", "2h", 0.5, 0.5, 0.2523], ["Sn", "1b", 0, 0, 0.5], ["Te", "1c", 0.5, 0.5, 0], ["Te", "1d", 0.5, 0.5, 0.5], ["Te", "2g", 0, 0, 0.2547]], "relaxed_in": "r²SCAN+rVV10", "starting_structure": "a calculated one, made by putting other elements into a structure from the Materials Project or the Crystallography Open Database and relaxing it with the learned potential PET-OMat"}, "ground_state": {"method": "r²SCAN+rVV10", "program": "our DFT code", "energy_above_hull_meV_per_atom": 24, "magnetic_order": "none"}, "run_times": {"this_property": ["Our DFT code, r²SCAN+rVV10 single point with Bader charges (8 atoms, 128 k-points): 22 s on 4 vCPUs (AMD EPYC)."]}}